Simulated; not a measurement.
{"formula": "Cu2Au5Si", "space_group": "Cmcm", "property": "Mössbauer parameters", "of": {"nucleus": "197Au"}, "method": {"name": "r²SCAN", "program": "dft", "known_error": "Those of linear gold(I) were 11 to 38% too small, and those of square-planar gold(III) up to 1.9 mm/s off, most of all where the measured one is near zero."}, "notes": ["Spin–orbit coupling is left out, which can move the gradients at and beside Au. In our tests it moved some heavy elements' by next to nothing, and Bi's in Bi₂Se₃ by over half."], "caution": "Some of these results are doubtful; see the notes after them.", "values": {"sites": {"Au1": {"isomer_shift_mm_per_s": null, "quadrupole_splitting_mm_per_s": 0.39, "Vzz_1e21_V_per_m2": 3.36, "asymmetry": 0.75, "Vzz_axis": "along a"}, "Au2": {"isomer_shift_mm_per_s": null, "quadrupole_splitting_mm_per_s": -0.45, "Vzz_1e21_V_per_m2": -3.82, "asymmetry": 0.8, "Vzz_axis": "at 25° to its shortest bond (to Si)"}, "Au3": {"isomer_shift_mm_per_s": null, "quadrupole_splitting_mm_per_s": 0.63, "Vzz_1e21_V_per_m2": 5.88, "asymmetry": 0.3, "Vzz_axis": "along c"}}}, "structure": {"cell": {"a": 4.091, "b": 9.194, "c": 13.341}, "sites": [["Cu", "8f", 0, 0.2485, 0.1544], ["Au", "4c", 0, 0.5199, 0.25], ["Au", "8f", 0, 0.0464, 0.6044], ["Au", "8f", 0, 0.349, 0.5381], ["Si", "4c", 0, 0.7852, 0.25]], "relaxed_in": "r²SCAN", "starting_structure": "a calculated one from the Alexandria database"}, "ground_state": {"method": "r²SCAN", "program": "dft", "energy_above_hull_meV_per_atom": 42, "magnetic_order": "none"}, "notes_on_the_results": {"notes": ["The parameters are for atoms at rest. Velocities are for the γ ray of 77.3 keV. The splitting has the sign of eQVzz, for the ground level's tabulated quadrupole moment Q of +547 mb (Stone, IAEA, INDC(NDS)-0833, 2021). A site's number counts its element's sites in the structure's order.", "At Au1 the isomer shift comes out as +0.29 mm/s.", "At Au1, a coarser mesh of k-points changes the quadrupole splitting by 0.02 mm/s.", "At Au2 the isomer shift comes out as +0.60 mm/s.", "At Au2, a coarser mesh of k-points changes the quadrupole splitting by 0.04 mm/s.", "At Au3 the isomer shift comes out as −0.28 mm/s.", "By Löwdin's projections in the DFT code, Au1's d orbitals hold 9.69 electrons, and dxy + dx²−y² − (dxz + dyz)/2 − dz² is −0.05, with z along the axis of Vzz; Au2's d orbitals hold 9.72 electrons, and dxy + dx²−y² − (dxz + dyz)/2 − dz² is +0.06, with z along the axis of Vzz; Au3's d orbitals hold 9.76 electrons, and dxy + dx²−y² − (dxz + dyz)/2 − dz² is 0.00, with z along the axis of Vzz. These counts move charge from anions to cations, so they compare only between sites with like neighbours, and to about 0.03 electron. A positive imbalance makes Vzz more positive, but uneven p orbitals, which aren't counted, often outweigh it.", "The isomer shift is against a source in Pt, from the density at the nucleus by a straight line that is fitted to the measured shifts of 12 sites. It misses those by nearly a fifth of their range, so the shift isn't given as a value."]}, "run_times": {"this_property": ["r²SCAN single point with electric field gradients (16 atoms, 864 k-points): 5.4 min on 4 vCPUs (Intel Xeon).", "r²SCAN single point with electric field gradients on a coarser k-mesh as a check (16 atoms, 384 k-points): 2.1 min on 4 vCPUs (Intel Xeon).", "r²SCAN single point (16 atoms, 384 k-points): 15 s on 16 vCPUs (AMD EPYC).", "Together these used 34 vCPU-minutes."]}}